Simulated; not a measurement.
{"formula": "Li3FeIrO5", "space_group": "P-1", "property": "magnetic ground state among collinear orders", "method": {"name": "r²SCAN+U (U = 2.5 eV on Fe)", "program": "dft", "known_error": "On oxides and halides with a U in our tests, it told rightly whether a magnet has a net moment or is an antiferromagnet in 158 of 184, missed measured ordered moments by 0.3 μB on average, and gave an order to 10 of 11 that really have none. Its competing phases and elements may have used any of our builds. Put on one zero, their energies agreed within 0.13 meV per atom in nine of ten, but about one magnetic run in fifty ended in another state."}, "notes": ["The moments are spins alone, and a site's is that within a sphere whose radius is about 0.4 of its atom's shortest bond.", "A label such as O1 counts that element's sites, in the structure's order.", "The values with spin–orbit coupling rest on a further run, with no atom moved and the spins started along c. All the others leave it out.", "In our tests on oxides, the gap in r²SCAN with a U missed measured ones by 0.5 eV on average, and was about as often too wide as too narrow."], "caution": "Some of these results are doubtful; see the notes after them.", "structure": {"cell": {"a": 5.156, "b": 5.917, "c": 6.584, "alpha": 105, "beta": 97.45, "gamma": 107.49}, "sites": [["Li", "1a", 0, 0, 0], ["Li", "1c", 0, 0.5, 0], ["Li", "2i", 0.1921, 0.4021, 0.4044], ["Li", "2i", 0.3821, 0.8057, 0.8136], ["Fe", "2i", 0.1934, 0.8837, 0.382], ["Ir", "2i", 0.4095, 0.3216, 0.8208], ["O", "2i", 0.1028, 0.444, 0.7009], ["O", "2i", 0.116, 0.9788, 0.6974], ["O", "2i", 0.2943, 0.3413, 0.1049], ["O", "2i", 0.3055, 0.8447, 0.1078], ["O", "2i", 0.4906, 0.2429, 0.5263]], "relaxed_in": "r²SCAN+U (U = 2.5 eV on Fe)", "starting_structure": "a calculated one from the Materials Project"}, "values": {"magnetic_order": "antiferromagnetic", "kind_of_order_is_decided_in_this_method": true, "net_moment_μB_per_formula_unit": 0.0, "site_moments_μB": {"Fe": [3.9, -3.9], "O1": [0.15, -0.15], "O4": [0.16, -0.16], "O5": [0.16, -0.16]}, "with_spin_orbit": {"sizes_of_spin_moments_μB": {"Fe": 3.9, "O": {"from": 0.0, "to": 0.17}}}, "without_it_on_the_same_k_points": {"sizes_of_spin_moments_μB": {"Fe": 3.9, "O": {"from": 0.0, "to": 0.16}}}, "list_of_orders": [{"order": "spins opposed in all of the Fe–Ir pairs at 2.94 Å, none of the Fe–Fe pairs at 3.03 Å, none at 3.07 Å and none of the Fe–Ir pairs at 5.09 Å (0.5 μB on Ir)", "energy_meV_per_magnetic_atom": -10.2}, {"order": "spins opposed in half of the Fe–Ir pairs at 2.94 Å, none of the Fe–Fe pairs at 3.03 Å, all at 3.07 Å and none of the Fe–Ir pairs at 5.09 Å (0.5 μB on Ir)", "energy_meV_per_magnetic_atom": -9.7}, {"order": "Fe opposed to Ir (spins opposed in all of the Fe–Ir pairs at 2.94 Å, none of the Fe–Fe pairs at 3.03 Å, none at 3.07 Å and all of the Fe–Ir pairs at 5.09 Å) (0.5 μB on Ir)", "energy_meV_per_magnetic_atom": -8.4}, {"order": "parallel spins (0.5 μB on Ir)", "energy_meV_per_magnetic_atom": 0}, {"order": "the ground state's order (spins opposed in none of the Fe–Fe pairs at 3.03 Å and all at 3.07 Å)", "energy_meV_per_magnetic_atom": 65}]}, "ground_state": {"method": "r²SCAN+U", "program": "dft", "energy_above_hull_meV_per_atom": 28}, "notes_on_the_results": {"notes": ["By their coarse meshes of k-points, the list's energies can be several meV off.", "Started from a learned potential's guess instead, DFT relaxes the crystal into another form, with space group P-1 and 9.15 Å³ per atom, which is 3 meV per atom lower. That form is antiferromagnetic, with moments of up to 3.92 μB within atomic spheres.", "Spins are parallel out to 3.05 Å, and opposed in all of the Fe–Fe pairs at 3.10 Å. The spins form alternating (−1 1 2) layers, 2.5 Å apart.", "This is the lowest state found from 35 collinear starts. The list's distances and energies, per Fe, are from rougher runs with fewer k-points, on the structure relaxed from parallel spins. With the two compared states relaxed and with the full k-points, this state lies 24 meV per Fe below parallel spins. The order that is lowest in the list ends 12.1 meV per Fe above this one. The list leaves out further states, from −7.8 up. In the list, the states at −8.4 and 0 are metals.", "This order ends lower than in the list, after a relaxation that strains the crystal by up to 1.7% and shifts atoms by up to 0.08 Å.", "The electrons with a U may settle in several states, and this is the lowest that a search found in this cell."]}}